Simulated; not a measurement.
{"formula": "SiC", "space_group": "F-43m", "property": "refractive index and optical absorption", "method": {"name": "r²SCAN by independent particles, moved to HSE06's gap, without excitons, local fields, phonons or spin–orbit coupling", "program": "dft", "known_error": "In our tests on 54 crystals with direct gaps over 1.2 eV, it missed the refractive index measured below the gap by 3% on average, while Abbe numbers were about a quarter too high, and absorption near the edge was often only half the measured."}, "notes": ["The onsets share the error of HSE06's gap. In our tests on 150 semiconductors to which it gave 1 to 4 eV, HSE06 missed the measured gap by 0.3 eV on average, and was up to about 1 eV too narrow in ionic ones.", "The remaining notes are on the crystal's structure and ground state.", "The gap in r²SCAN is typically 20 to 30% too narrow, by our tests."], "caution": "Some of these results are doubtful; see the notes after them.", "values": {"refractive_index_at_long_wavelengths": 2.47, "electronic_permittivity": 6.12, "refractive_index_at_589_nm": 2.54, "abbe_number": null, "onset_of_direct_absorption_at_1_per_μm_eV": 5.72, "onset_above_band_gap_eV": 3.49, "onset_of_direct_absorption_at_10_per_μm_eV": 5.82, "direct_absorption_at_589_nm_per_μm": 0, "efficiency_of_an_ideal_solar_cell_0.5_μm_thick_by_direct_absorption_percent": 0.0}, "measured": ["The measured electronic permittivity is 6.52 (quoted by Leveillee et al., arXiv:2301.02323, 2023).", "The measured refractive index is about 2.554, in the long-wavelength limit, extrapolated from 467–691 nm, at 300 K (quoted by the Ioffe Institute's archive of semiconductors).", "An index that is measured with visible or near-infrared light lies above its long-wavelength limit, and the more so the nearer the light is to the gap.", "Measured: electronic permittivity 6.52 (3C, index squared extrapolated to zero photon energy, refractive index extrapolation).", "Measured: electronic permittivity 6.52 (3C).", "Measured: electronic permittivity 6.48 (zincblende).", "Measured: refractive index 2.6446 (β, at 616 nm).", "Measured: refractive index 2.55 (3C).", "Measured: refractive index 2.64 (3C, at 620 nm, 293 K)."], "structure": {"cell": {"a": 4.356}, "sites": [["Si", "4a", 0, 0, 0], ["C", "4c", 0.25, 0.25, 0.25]], "relaxed_in": "r²SCAN", "starting_structure": "a measured one from the Crystallography Open Database"}, "ground_state": {"method": "r²SCAN", "program": "dft", "energy_above_hull_meV_per_atom": 0, "magnetic_order": "none"}, "notes_on_the_results": {"notes": ["Every transition is moved up by 0.67 eV, which makes the least direct gap 5.72 eV, as in HSE06. The band gap in HSE06 is 2.23 eV, and without phonons nothing is absorbed between the two.", "The transition across r²SCAN's least direct gap, at X, is allowed: its Kane energy 2|p|²/m is 12 eV, as a mean over polarisations. That is summed over the 2 transitions within about 0.03 eV of the lowest.", "Up to 13 eV, the mean ε₂, smoothed, has peaks of 25 at 8.1 eV and 16 at 9.5 eV.", "The index rises by 0.0459 from 656 to 486 nm, for an Abbe number of 33.5, which doesn't count, since the crystal absorbs at or near those wavelengths.", "Sunlight (AM1.5G) offers 10.2 mA/cm² above the band gap of 2.23 eV, of which a film 500 nm thick on a mirror, with no reflection at its front, absorbs 0.0. With only the radiative loss of a perfect absorber with that gap, a film's efficiency would be 0.0%. That counts only direct absorption. With so indirect a gap a real film also absorbs with a phonon's help, as silicon does, and could be far more efficient.", "The remaining notes are on the crystal's structure and ground state.", "One structure of this formula that might lie lower, SiC (space group R3m, with 98 atoms in its primitive cell), went uncalculated, so the energy above the hull may be too low."]}, "run_times": {"this_property": ["HSE06 single point with band energies (2 atoms, 432 k-points, bands at 1 k-point): 9 s on 16 vCPUs (Intel Xeon).", "r²SCAN single point with independent-particle optics, 2 runs (2 atoms, 9×9×9 k-mesh): 1 s (1 k-point for the optics, 5 empty bands) and 6 s (6 empty bands) on 4 vCPUs (Intel Xeon).", "Together these used 2.9 vCPU-minutes."]}}